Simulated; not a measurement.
{"formula": "K3Sr2IrO6", "space_group": "C2/m", "property": "band gap", "method": {"name": "HSE06, without phonons or spin–orbit coupling", "program": "dft", "known_error": "In our one test on a magnet of a 4d or 5d metal HSE06's gap was about 2 eV wider than the measured one, and in 44 magnetic insulators of 3d metals it missed by 0.7 eV on average."}, "notes": ["Whether the gap is direct is judged in the zone of the magnetic cell, which is twice as large as the crystal's primitive cell and folds its bands.", "HSE06 with spin–orbit coupling isn't set up here for magnets.", "Spin–orbit coupling, which is left out, may change this gap.", "The remaining notes are on the crystal's structure and ground state.", "The ground state's two gaps alone don't show whether spin–orbit coupling has inverted the bands.", "The magnetic orders were compared without spin–orbit coupling, which is strong on Ir, and can change which is lowest.", "r²SCAN can choose the wrong magnetic order, or give one to a crystal that really has none."], "caution": "Some of these results are doubtful; see the notes after them.", "structure": {"cell": {"a": 6.054, "b": 10.487, "c": 6.413, "beta": 108.29}, "sites": [["K", "2a", 0, 0, 0], ["K", "4g", 0, 0.3352, 0], ["Sr", "4h", 0, 0.1688, 0.5], ["Ir", "2d", 0, 0.5, 0.5], ["O", "4i", 0.2948, 0, 0.6834], ["O", "8j", 0.2055, 0.3597, 0.693]], "relaxed_in": "r²SCAN", "starting_structure": "a calculated one, made by putting other elements into a structure from the Materials Project or the Crystallography Open Database and relaxing it with the learned potential PET-OMat"}, "values": {"band_gap_eV": 1.71, "gap_type": "indirect, but nearly direct", "least_direct_gap_eV": 1.73, "band_gap_with_spin_orbit_eV": null}, "ground_state": {"method": "r²SCAN", "program": "dft", "energy_above_hull_meV_per_atom": 35, "band_gap_eV": 0.44, "band_gap_with_spin_orbit_eV": 0.28, "magnetic_order": "antiferromagnetic"}, "notes_on_the_results": {"notes": ["HSE06 can hold up moments and open a false gap in a compound of a 4d or 5d metal that is really a metal, as many ruthenates and molybdates are.", "The remaining notes are on the crystal's structure and ground state.", "By the formula's charges, its Ir has four 5d electrons, and in an octahedron spin–orbit coupling usually leaves such an ion with no moment (J = 0). So the real crystal may well have no moments on Ir, and no order of them. In our tests K₂OsBr₆ and Ba₂YIrO₆ kept their moments even with the coupling, though both are really non-magnetic (Warzanowski et al., doi:10.1103/PhysRevB.108.125120, 2023; and Hammerath et al., arXiv:1707.06027, 2017)."]}, "run_times": {"this_property": ["HSE06 single point with band energies (24 atoms, 24 k-points, bands at 8 k-points, spin-polarised): 34 s on 16 vCPUs (AMD EPYC)."]}}